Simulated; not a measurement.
{"formula": "CsC2N7O6", "space_group": "P-1", "property": "spin–orbit splittings at the band edges", "method": {"name": "r²SCAN with spin–orbit coupling", "program": "dft", "known_error": "In our tests on 11 semiconductors with no atom heavier than tellurium, r²SCAN's split-off energies were typically 5% under the measured ones (in Carrier and Wei, arXiv:cond-mat/0403409), while its gaps are usually too narrow, and its spin splittings have had only one test against measurement (Sakano et al., arXiv:1205.3005)."}, "notes": ["The bands, and so the gap, were made self-consistent with spin–orbit coupling, with no atom moved.", "The crystal has an inversion, which with time reversal keeps every level twofold, so no band's spins are split.", "Coordinates of k are in the reciprocal axes of the conventional cell.", "The remaining notes are on the crystal's structure and ground state.", "The gap in r²SCAN is typically 20 to 30% too narrow, by our tests."], "values": {"r²SCAN_gap_without_the_coupling_eV": 2.6, "r²SCAN_gap_with_the_coupling_eV": 2.6, "valence_top_at": "near k = (0.5, 0.5, 0.17)", "conduction_bottom_at": "Γ", "valence_spin_splitting_meV": 0, "valence_spin_splitting_coefficient_α_eV_Å": 0, "conduction_spin_splitting_meV": 0, "conduction_spin_splitting_coefficient_α_eV_Å": 0}, "structure": {"cell": {"a": 6.04, "b": 7.849, "c": 10.231, "alpha": 83.8, "beta": 78.85, "gamma": 87.55}, "sites": [["Cs", "2i", 0.2356, 0.2025, 0.3323], ["C", "2i", 0.3365, 0.2812, 0.774], ["C", "2i", 0.4927, 0.7029, 0.3491], ["N", "2i", 0.1647, 0.1439, 0.7651], ["N", "2i", 0.2064, 0.4481, 0.8098], ["N", "2i", 0.2283, 0.6233, 0.5056], ["N", "2i", 0.2859, 0.7788, 0.5233], ["N", "2i", 0.3551, 0.5721, 0.3952], ["N", "2i", 0.4368, 0.2165, 0.9021], ["N", "2i", 0.4533, 0.833, 0.4252], ["O", "2i", -0.0026, 0.5522, 0.1724], ["O", "2i", 0.0633, 0.1729, 0.674], ["O", "2i", 0.1475, 0.021, 0.8487], ["O", "2i", 0.3249, 0.5648, 0.8194], ["O", "2i", 0.3347, 0.2611, 0.0073], ["O", "2i", 0.396, 0.874, 0.1164]], "relaxed_in": "r²SCAN", "starting_structure": "a measured one from the Crystallography Open Database"}, "ground_state": {"method": "r²SCAN", "program": "dft", "energy_above_hull_meV_per_atom": 728, "magnetic_order": "none"}, "notes_on_the_results": {"notes": ["Without the coupling, neither edge is a threefold level that lies clear of the other bands, so no split-off energy is given."]}, "run_times": {"this_property": ["r²SCAN+SOC single point with band energies (32 atoms, 24 k-points, with a search for the band edges over many further k-points): 24 s on 16 vCPUs (AMD EPYC)."]}}